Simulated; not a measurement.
{"formula": "La2PtGe", "space_group": "P2_1/m", "property": "relaxed structure and formation energy", "method": {"name": "r²SCAN", "program": "our DFT code", "known_error": "On alloys and other crystals with few anions or none in our tests, it missed measured formation enthalpies by 0.05 eV per atom and volumes by 1.5% on average. Its competing phases and elements may have used one too. Put on one zero, their energies agreed within 0.13 meV per atom in nine of ten, but about one magnetic run in fifty ended in another state."}, "notes": ["A learned potential took the relaxation's first steps, and DFT finished it. No distortion of lower symmetry was looked for, except any that an order of spins or orbitals brings, so the crystal may be unstable against one.", "The values with spin–orbit coupling rest on a further run, with no atom moved. All the others leave it out. In our tests on six compounds, our DFT code and VASP differed by 0.01 eV per atom on average in the coupling's effect on the formation energy.", "The hull is built from a list of measured and predicted phases of these elements, in the same method. Most of those were relaxed by a learned potential and then loosely by DFT, which in a few left the potential's cell as it was.", "In our tests the cohesive energies of 22 transition metals missed by 0.4 eV per atom on average, and a compound carries its elements' errors in proportion.", "The states at the Fermi level are averaged over about 0.1 eV.", "A label such as La1 counts that element's sites, in the structure's order.", "The formation energy is relative to double hcp La, fcc Pt and diamond Ge.", "Our list of phases has no other structure of this formula, so none was compared."], "structure": {"cell": {"a": 6.086, "b": 4.451, "c": 8.441, "beta": 110.53}, "sites": [["La", "2e", 0.2279, 0.25, 0.4435], ["La", "2e", 0.2274, 0.25, 0.9156], ["Pt", "2e", 0.6612, 0.25, 0.2928], ["Ge", "2e", 0.6677, 0.25, 0.7947]], "relaxed_in": "r²SCAN", "before_relaxation": {"source": "a calculated one from the Alexandria database", "space_group": "P2_1/m", "cell": {"a": 6.079, "b": 4.461, "c": 8.449, "beta": 110.63}, "sites": [["La", "2e", 0.2266, 0.25, 0.4422], ["La", "2e", 0.2276, 0.25, 0.916], ["Pt", "2e", 0.6595, 0.25, 0.2927], ["Ge", "2e", 0.669, 0.25, 0.794]]}}, "values": {"formation_energy_eV_per_atom": -1.093, "energy_above_hull_meV_per_atom": 36, "cohesive_energy_eV_per_atom": 5.45, "band_gap_eV": 0.0, "states_at_fermi_level_per_eV_per_atom": 0.31, "unenhanced_sommerfeld_coefficient_mJ_per_K2_per_mol_of_atoms": 0.72, "density_g_per_cm3": 8.46, "volume_Å3_per_atom": 26.76, "magnetic_order": "none", "formation_energy_with_spin_orbit_eV_per_atom": -1.078, "band_gap_with_spin_orbit_eV": 0.0, "states_at_fermi_level_with_spin_orbit_per_eV_per_atom": 0.31, "dimensions_of_bonding": 3, "is_polar": false, "nearest_neighbours_Å": {"Pt–Ge": 2.91, "La–Pt": 3.05}, "neighbours": {"La1": "4 Pt (2 at 3.05, 1 at 3.23 and 1 at 3.31 Å), 3 Ge (2 at 3.21 and 1 at 3.22 Å) and 7 La (2 at 3.82, 2 at 3.93 and 3 at 3.99 Å)", "La2": "3 Pt (2 at 3.06 and 1 at 3.35 Å), 4 Ge (1 at 3.18, 1 at 3.19 and 2 at 3.20 Å) and 5 La (2 at 3.83 and 3 at 3.99 Å)", "Pt": "2 Ge at 2.91 Å and 7 La at 3.05 to 3.35 Å", "Ge": "2 Pt at 2.91 Å and 7 La at 3.18 to 3.22 Å"}, "lowest_mixture_of_other_formulas": [{"formula": "La4Ge3", "space_group": "I-43d", "share_of_atoms": 0.438, "formation_energy_eV_per_atom": -0.974, "structure_is_by_analogy": true}, {"formula": "LaPt", "space_group": "Cmcm", "share_of_atoms": 0.375, "formation_energy_eV_per_atom": -1.273, "structure_is_from": "the Materials Project"}, {"formula": "LaPtGe", "space_group": "I4_1md", "share_of_atoms": 0.188, "formation_energy_eV_per_atom": -1.206, "structure_is_from": "the Materials Project"}], "energy_above_that_mixture_meV_per_atom": 36}, "notes_on_the_results": {"notes": ["The relaxed crystal is itself among the listed phases, one from Alexandria.", "No lower state came from starting with parallel spins."]}, "run_times": {"relaxation_and_ground_state": ["The learned potential PET-MAD, first guess at the structure, which DFT may not use (8 atoms): 12 s on 4 vCPUs (AMD EPYC).", "Our DFT code, r²SCAN single point, 4 runs (8 atoms): from 12 s (144 k-points, light settings) to 28 s (144 k-points, spin-polarised, light settings) on 4 vCPUs (AMD EPYC), summing to 84 s.", "Our DFT code, r²SCAN single point (8 atoms, 420 k-points): 13 s on 16 vCPUs (AMD EPYC).", "Our DFT code, r²SCAN relaxation (8 atoms, 200 k-points, 6 steps): 18 s on 16 vCPUs (AMD EPYC).", "Our DFT code, r²SCAN single point with band energies (8 atoms, 240 k-points, bands at 276 k-points): 21 s on 16 vCPUs (AMD EPYC).", "Our DFT code, r²SCAN single point with density of states (8 atoms, 96 k-points, 768-point k-mesh for the density of states): 13 s on 16 vCPUs (AMD EPYC).", "Our DFT code, r²SCAN+SOC single point with density of states (8 atoms, 96 k-points, 768-point k-mesh for the density of states): 54 s on 16 vCPUs (AMD EPYC).", "Together these used 38 vCPU-minutes."]}}